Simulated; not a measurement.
{"material": "amorphous Si₇₁P₁₈Ca₁₁ oxide", "nominal_atomic_percent": {"Ca": 3.69, "O": 66.44, "P": 6.04, "Si": 23.83}, "how_its_cells_were_made": "The learned potential PET-MAD-S 1.6 cooled 6 melts of about 100 atoms (starting temperature 3900 to 4400 K) at 85 to 96 K/ps, with its pressure corrected to DFT's, to 45% of their starting temperature, and then to 300 K in a few ps. VASP, in r²SCAN+rVV10 without spin, then relaxed each glass's atoms and volume at 0 K. Springs kept the hot anions from pairing. So fast a quench leaves more disorder than a real glass has, and the composition may really crystallise or unmix.", "cells": 6, "density": {"method": "The volume that VASP's r²SCAN+rVV10 gave after the learned potential's quench.", "known_error": "It was 4% from the measured density (root mean square) in 45 oxide glasses and dense films.", "g_per_cm3": 2.39}, "thermal_conductivity": {"method": "Calculated by the harmonic theory of Allen and Feldman, in r²SCAN+rVV10 without spin, by our plane-wave PAW DFT code. That relaxed each cell's atoms again at its volume, to 0.003 eV/Å, and found its force constants by perturbation theory, at 500 eV and Γ. They were interpolated to 4×4×4 wavevectors, with the long-ranged forces of the Born charges. A mode's diffusivity sums its couplings to the others by the heat flux, and we gave that sum's delta function a Gaussian's standard deviation of 1.4 to 1.5 meV, which is four spacings of the lower half of the modes. The modes have Bose–Einstein statistics, and the structure is frozen at every temperature. Anharmonicity, the long free paths of sound waves, any electrons' heat and a film's interfaces are left out.", "known_error": "It usually reads low, and it failed its check on films. For about 55 bulk oxide glasses at room temperature, it gave a median 0.8 of the measured value, and 0.65 to 1.1 for eight in ten. About a quarter of those were measured as diffusivities, which we multiplied by our own heat capacities. For 19 oxide and nitride films the median was 0.8 too, but that range was 0.5 to 1.6, and it predicted the changes between one laboratory's films no better than assuming none. In–Zn and In–Ga–Zn oxides read 0.45 to 0.75, and no oxide of Hf or Zr could be checked. Other temperatures are nearly unchecked, and the cold values can be much lower still, as Si₃N₄'s was at 100 K.", "numerical_tests": "In tests on three to fourteen oxide cells each, other k-points, a higher cutoff or HSE06 moved the value at 300 K by under 2%. Twice the atoms moved Al₂O₃'s by 2%, and SiO₂'s by −1 ± 8%. VASP's force constants, with our own sum, agreed within 3% in two cells.", "cautions": ["Some of these results are doubtful; see the notes after them."], "at_300_k_w_per_m_k": 0.81, "its_standard_error_over_the_cells": 0.03, "by_cell_at_300_k_w_per_m_k": {"1": 0.686, "2": 0.752, "3": 0.802, "4": 0.839, "5": 0.909, "6": 0.87}, "thermal_diffusivity_at_300_k_mm2_per_s": 0.464, "by_temperature_w_per_m_k": {"100 K": 0.423, "150 K": 0.574, "200 K": 0.678, "250 K": 0.753, "300 K": 0.81, "400 K": 0.888, "500 K": 0.939, "600 K": 0.972}, "notes_on_the_results": {"cautions": ["In cell 4, some interpolated modes away from Γ are imaginary, and are left out."]}}, "minimum_thermal_conductivity": {"method": "Cahill and Pohl's formula, for comparison, with the speeds of sound from Voigt's averages of VASP's r²SCAN+rVV10 elastic constants. For those a learned potential proposed how the ions follow a strain.", "known_error": "For about 75 oxides and nitrides, the value at 300 K was a median 1.0 times the measured one, and 0.7 to 1.6 for eight in ten. Such cells' Young's moduli average about a fifth under the measured ones, so the speeds are probably a tenth low.", "longitudinal_and_transverse_speeds_km_per_s": [5.31, 3.15], "at_300_k_w_per_m_k": 0.97, "at_high_temperature_w_per_m_k": 1.1}, "thermodynamics": {"method": "Our harmonic sums over the same r²SCAN+rVV10 modes of our DFT code, at constant volume.", "known_error": "They weren't checked against measurements. They leave out anharmonicity, expansion, the glass transition and the configurational entropy.", "heat_capacity_j_per_g_k": {"100 K": 0.276, "150 K": 0.422, "200 K": 0.544, "250 K": 0.645, "300 K": 0.73, "400 K": 0.86, "500 K": 0.95, "600 K": 1.01}, "vibrational_entropy_at_300_k_j_per_k_and_mole_of_atoms": 15.1, "zero_point_energy_mev_per_atom": 102.0}, "vibrations": {"method": "Our sums over the same harmonic r²SCAN+rVV10 modes and Allen–Feldman diffusivities of our DFT code, with the cells pooled. A participation ratio is 1 where all atoms share a mode's energy equally.", "known_error": "They weren't checked against measurements. In four cells of various glasses, VASP's wavenumbers agreed within about 5 cm⁻¹ (root mean square). So small a cell describes the lowest band poorly, and overstates a localised mode's participation ratio.", "columns": ["per cent of the modes", "their mean diffusivity in mm²/s", "per cent of the conductivity at 300 K", "their mean participation ratio at Γ", "per cent of the infrared intensity at Γ, by the Born charges of every cell"], "by_wavenumber_per_cm": {"0 to 100": [7.4, 0.823, 21.3, 0.43, 0.2], "100 to 200": [12.2, 0.666, 27.6, 0.46, 0.8], "200 to 300": [11.9, 0.512, 19.2, 0.44, 2.0], "300 to 400": [12.6, 0.39, 13.9, 0.46, 4.0], "400 to 500": [11.9, 0.29, 8.5, 0.44, 10.9], "500 to 600": [6.1, 0.203, 2.6, 0.36, 3.3], "600 to 700": [4.5, 0.273, 2.1, 0.35, 2.7], "700 to 800": [6.1, 0.244, 2.0, 0.29, 4.3], "800 to 900": [5.4, 0.136, 0.8, 0.21, 4.6], "900 to 1000": [3.2, 0.077, 0.2, 0.08, 14.1], "1000 to 1100": [7.8, 0.168, 0.8, 0.2, 32.6], "1100 to 1200": [7.2, 0.245, 0.8, 0.22, 14.3], "1200 to 1300": [3.3, 0.183, 0.2, 0.09, 5.5], "1300 to 1400": [0.5, 0.06, 0.0, 0.04, 0.8]}}, "dielectric_response": {"method": "Perturbation theory in r²SCAN+rVV10 by our DFT code, on a shifted 2×2×2 mesh, with the ions' part from the harmonic modes at Γ. One soft mode can dominate that part in a cell, so these are medians over every cell.", "known_error": "These weren't themselves checked against measurements. In 356 oxide cells both constants were a median 2% above those of a method in VASP, whose static constant erred by about 25% against measured oxides. That one was 1.6 to 1.8 times too high for five of nine films with much La or Zr, and only 0.4 to 0.6 of the four highest measured constants, those of Nb₂O₅, SrTa₂O₆, LaLuO₃ and a bismuth borate.", "electronic_dielectric_constant": 2.26, "static_dielectric_constant": 5.0, "mean_born_charges_e": {"Ca": 2.36, "O": -1.6, "P": 3.39, "Si": 3.26}}, "run_times": ["r²SCAN+rVV10 relaxation, perturbation theory with a field and Allen–Feldman sums in our DFT code, 6 runs (99 to 101 atoms): 408 to 547 s each on 16 vCPUs (AMD EPYC, Intel Xeon)."]}